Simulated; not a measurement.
{"formula": "YAl3", "space_group": "P6_3/mmc", "property": "relaxed structure and ground state", "method": {"name": "MS2", "program": "VASP 6.6.1", "in_general": "The crystal is relaxed with density functional theory in VASP, a plane-wave PAW code, using MS2, a meta-GGA functional, with spin. DFT starts from a learned potential's guess (PET-MAD or PET-OMat) where that lies near the starting structure, and from the starting structure too where the guess goes far. A few collinear magnetic orders are tried wherever a moment survives, and the relaxation keeps the starting symmetry unless such an order lowers it. All this is at 0 K, for perfectly ordered crystals, without zero-point energy, spin–orbit coupling, a Hubbard U or long-range dispersion forces. VASP gives the energies, forces and stresses, and our own optimiser moves the atoms and the cell, with the stress corrected for the finite cutoff. In our tests, runs on one structure settled in states up to 0.17 eV per atom apart, and volumes were up to 8% too small."}, "values": {"volume_Å3_per_atom": 19.43, "density_g_per_cm3": 3.63, "formation_energy_eV_per_atom": -0.454, "band_gap_eV": 0.0, "magnetic_order": "none"}, "structure": {"cell": {"a": 6.284, "c": 4.545}, "sites": [["Y", "2c", "1/3", "2/3", 0.25], ["Al", "6h", 0.8536, 0.7072, 0.25]], "relaxed_in": "MS2", "starting_structure": "a calculated one from the Materials Project", "before_relaxation": {"space_group": "P6_3/mmc", "cell": {"a": 6.266, "c": 4.595}, "sites": [["Y", "2c", "1/3", "2/3", 0.25], ["Al", "6h", 0.8548, 0.7096, 0.25]]}}, "notes_on_the_results": {"notes": ["Relaxed YAl₃: space group P6_3/mmc, 8 atoms in the primitive cell, 19.43 Å³ per atom, 3.63 g/cm³", "Neighbours: Y has 12 Al (6 at 3.05 and 6 at 3.15 Å) [anticuboctahedron]. Al has 6 Al (2 at 2.76 and 4 at 2.78 Å) and 4 Y (2 at 3.05 and 2 at 3.15 Å).", "Formation energy: −0.454 eV per atom, from hcp Y (space group P6_3/mmc, ferromagnetic in MS2, unlike the real metal) and fcc Al (space group Fm-3m).", "Magnetism: no moments survive from a start with parallel spins.", "Band gap (MS2): none, so it is a metal. The density of states at the Fermi level, averaged over about 0.1 eV, is 0.32 per eV per atom."]}, "run_times": {"this_calculation": ["VASP, MS2 single point, 2 runs (8 atoms): 65 s (36 k-points, spin-polarised, light settings) and 77 s (441 k-points) on 4 vCPUs (Intel Xeon).", "The learned potential PET-OMat, finite-difference Hessian to precondition DFT's relaxation, 2 runs (8 atoms): 11 to 13 s each on 4 vCPUs.", "VASP, MS2 relaxation (8 atoms, 175 k-points, 3 steps): 3.5 min on 4 vCPUs (AMD EPYC).", "VASP, MS2 relaxation (8 atoms, 441 k-points, 3 steps): 1.7 min on 16 vCPUs (AMD EPYC).", "VASP, MS2 single point with band energies (8 atoms, 441 k-points, bands at 96 k-points): 5.9 min on 4 vCPUs (AMD EPYC).", "Together these used 75 vCPU-minutes."]}}